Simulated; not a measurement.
{"formula": "Pt4Cu7", "space_group": "P1", "property": "electric field gradients and quadrupole couplings", "method": {"name": "r²SCAN", "program": "dft", "known_error": "These runs use's own PAW data, which differ from the ground state's."}, "notes": ["The gradients are for atoms at rest. Vzz is the tensor's principal value of largest size. A coupling is the size of eQVzz/h, for the isotope's tabulated quadrupole moment Q (Stone, IAEA, INDC(NDS)-0833, 2021). A site's number counts its element's sites in the structure's order.", "Spin–orbit coupling is left out, which can move the gradients at and beside Pt. In our tests it moved some heavy elements' by next to nothing, and Bi's in Bi₂Se₃ by over half."], "caution": "Some of these results are doubtful; see the notes after them.", "structure": {"cell": {"a": 4.562, "b": 4.59, "c": 6.995, "alpha": 89.48, "beta": 83.83, "gamma": 79.97}, "sites": [["Pt", "1a", 0, 0, 0], ["Pt", "1a", 0.089, 0.8118, 0.633], ["Pt", "1a", 0.3683, 0.2649, 0.5366], ["Pt", "1a", 0.6438, 0.7171, 0.4326], ["Cu", "1a", 0.1876, 0.6242, 0.2572], ["Cu", "1a", 0.2785, 0.4492, 0.9066], ["Cu", "1a", 0.4561, 0.0927, 0.1685], ["Cu", "1a", 0.5468, 0.9023, 0.817], ["Cu", "1a", 0.7256, 0.5403, 0.0779], ["Cu", "1a", 0.8147, 0.3616, 0.7258], ["Cu", "1a", 0.9158, 0.1761, 0.3514]], "relaxed_in": "r²SCAN", "starting_structure": "a calculated one from the Alexandria database"}, "values": {"sites": {"Pt1": {"Vzz_1e21_V_per_m2": -4.52, "asymmetry": 0.33, "Vzz_axis": "along its bonds to Cu and Pt"}, "Pt2": {"Vzz_1e21_V_per_m2": 4.81, "asymmetry": 0.59, "Vzz_axis": "at 88° to its shortest bond (to Cu)"}, "Pt3": {"Vzz_1e21_V_per_m2": -4.54, "asymmetry": 0.38, "Vzz_axis": "at 60° to its shortest bond (to Cu)"}, "Pt4": {"Vzz_1e21_V_per_m2": -2.87, "asymmetry": 0.98}, "Cu1": {"Vzz_1e21_V_per_m2": 2.03, "asymmetry": 0.85, "isotope": "63Cu", "quadrupole_coupling_size_MHz": 10.8, "highest_NQR_line_MHz": 6.01}, "Cu2": {"Vzz_1e21_V_per_m2": 1.24, "asymmetry": 0.9, "isotope": "63Cu", "quadrupole_coupling_size_MHz": 6.59, "highest_NQR_line_MHz": 3.71}, "Cu3": {"Vzz_1e21_V_per_m2": 1.74, "asymmetry": 0.59, "isotope": "63Cu", "quadrupole_coupling_size_MHz": 9.24, "highest_NQR_line_MHz": 4.88}, "Cu4": {"Vzz_1e21_V_per_m2": 1.79, "asymmetry": 0.7, "isotope": "63Cu", "quadrupole_coupling_size_MHz": 9.54, "highest_NQR_line_MHz": 5.14}, "Cu5": {"Vzz_1e21_V_per_m2": 1.75, "asymmetry": 0.86, "isotope": "63Cu", "quadrupole_coupling_size_MHz": 9.29, "highest_NQR_line_MHz": 5.19}, "Cu6": {"Vzz_1e21_V_per_m2": 1.49, "asymmetry": 0.55, "isotope": "63Cu", "quadrupole_coupling_size_MHz": 7.9, "highest_NQR_line_MHz": 4.15}, "Cu7": {"Vzz_1e21_V_per_m2": 0.91, "asymmetry": 0.45, "isotope": "63Cu", "quadrupole_coupling_size_MHz": 4.87, "highest_NQR_line_MHz": 2.52}}}, "ground_state": {"method": "r²SCAN", "program": "dft", "energy_above_hull_meV_per_atom": 41, "magnetic_order": "none"}, "notes_on_the_results": {"notes": ["At Pt3, a coarser mesh of k-points changes the gradient by 5%.", "At Pt4, a coarser mesh of k-points changes the gradient by 5%.", "By Löwdin's projections in the DFT code, Pt1's d orbitals hold 9.26 electrons, and dxy + dx²−y² − (dxz + dyz)/2 − dz² is +0.04, with z along the axis of Vzz; Pt2's d orbitals hold 9.12 electrons, and dxy + dx²−y² − (dxz + dyz)/2 − dz² is −0.01, with z along the axis of Vzz; Pt3's d orbitals hold 9.15 electrons, and dxy + dx²−y² − (dxz + dyz)/2 − dz² is +0.14, with z along the axis of Vzz. These counts move charge from anions to cations, so they compare only between sites with like neighbours, and to about 0.03 electron. A positive imbalance makes Vzz more positive, but uneven p orbitals, which aren't counted, often outweigh it.", "The gradient at Pt1, Pt2, Pt3 and Pt4 is what is left of large parts that cancel.", "At Cu1, Cu2, Cu3, Cu4, Cu5, Cu6 and Cu7, a coarser mesh of k-points may change the gradient by up to a quarter, or by 0.04 × 10²¹ V/m² where it is small.", "We haven't compared a gradient at Pt1, Pt2, Pt3 and Pt4 with measurement, so the known error doesn't cover it.", "Where the asymmetry is near 1, Vzz's sign and axis say little."]}, "run_times": {"this_property": ["r²SCAN single point with electric field gradients (11 atoms, 1,344 k-points): 53 s on 16 vCPUs (Intel Xeon).", "r²SCAN single point with electric field gradients on a coarser k-mesh as a check (11 atoms, 704 k-points): 55 s on 16 vCPUs (Intel Xeon).", "r²SCAN single point (11 atoms, 672 k-points): 97 s on 16 vCPUs (Intel Xeon).", "Together these used 55 vCPU-minutes."]}}